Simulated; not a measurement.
{"material": "amorphous SiO₂/largely crystalline HfO₂ with an oxide layer of 50% Nb and 50% Ta", "family": "dipole layers between amorphous silica and largely crystalline hafnia", "design": {"dopant": "Nb", "codopant": "Ta", "share": 50}, "added_cations_1e14_per_cm2": {"Nb": 3.63, "Ta": 3.63}, "method": "Learned potentials made this structure. NEP89 quenched the two films, and PET-MAD relaxed them, and then, with every mass set to 25 u, melted the middle of the stack at 5000 K, held it at 3200 K for 4.5 ps, cooled it to 1400 K in 9 ps and then to 100 K, and relaxed it. r²SCAN at 500 eV (PAW, Γ point, dipole correction) then relaxed it for up to 12 steps, towards 0.12 eV/Å. Atoms tagged 0 stayed where the potentials put them, and those tagged 2 moved as one body. The undoped stacks' and crystalline oxides' values were calculated beforehand in the DFT code, with the same PAW files. A threshold shift is the vacuum step of a blank, which is the same stack with a layer of HfO₂, less this stack's.", "check_against_measurements": "This method missed its check: for six elements, differences between mean shifts were 0.32 V off, where 0.25 was allowed and predicting no change gives 0.44. That supports a large change's direction, and not its size. The other quantities are unchecked. No measured shift was compared for Nb.", "limits": "There is no silicon channel, gate metal or fixed charge, and the layer was put at the interface by hand. The potentials have no explicit long-range electrostatics. PET-MAD's energies favour large dipoles more than r²SCAN's do, so it probably exaggerates differences between layers. The slab's free faces can set its gap. The melt's height is fixed by an assumed volume for each oxide, which the added thickness mostly repeats.", "note": "This is one small glass. Its step scatters from glass to glass by 0.6 to 1.2 V, depending on the layer, so only the mean of many is a prediction. A state's shares are as the DFT code divides it among the atoms, and another division would give other shares.", "zero_of_the_shifts": "The blank only adds HfO₂ to HfO₂, which should shift nothing, yet its vacuum step lies 0.26 ± 0.05 V from that of the stack with no layer, for an unknown cause. So the zero of these shifts is unsure by about that much, and those from the blank were mostly more negative than the measured ones. This layer's mean shift is negative from the blank and positive from the stack with no layer, so the calculation doesn't show which way it moves a threshold.", "threshold_shift_of_all_cells_V": {"mean": -0.201, "standard_error": 0.067, "cells": 128, "mean_from_the_stack_with_no_layer": 0.063}, "r2SCAN": {"vacuum_step_hafnia_less_silica_eV": -1.279, "slab_gap_eV": 3.402, "highest_filled_state_shares": {"O": 0.96, "Si": 0.01, "Hf": 0.03, "Ta": 0.0, "Nb": 0.01}, "lowest_empty_state_shares": {"O": 0.32, "Si": 0.01, "Hf": 0.03, "Ta": 0.08, "Nb": 0.56}, "threshold_shift_V": 0.311, "largest_force_left_eV_per_angstrom": 0.651, "dopants": {"Nb": {"effective_coordination_number": 4.65, "oxygen_bond_angstrom": 1.925, "share_of_its_oxygens_on_Si": 0.25, "share_of_its_oxygens_on_Hf": 0.5}, "Ta": {"effective_coordination_number": 5.32, "oxygen_bond_angstrom": 1.95, "share_of_its_oxygens_on_Si": 0.29, "share_of_its_oxygens_on_Hf": 0.52}}, "Si_O_Si_bridges": 42, "oxygens_on_one_Si": 12, "O_O_bonds": 0}, "structure_from_the_learned_potentials": {"cell_angstrom": [10.5, 10.5, 30.0], "elements": "O O O Si O O Si O O Si Si Si O O Si Si O Si O Si O Si Si Si O O Si O Si O O O Si Si O O Si O O Si O O Si O O O O O O O O O O Si O Si Si O O Si O O O O O O O O Si O O O O Hf Hf O O O O O O O O Hf Hf O O Hf O O O Hf O O O O Hf Hf O O O O Hf O Hf O O O Hf O Hf Hf O O O O O Hf Hf Hf O O O Hf Hf O O Hf O Hf O O O Hf O Hf O O O O Hf O Hf O O Ta O O Nb O O O O O Nb O O O O O O O O Nb O O Nb O Ta O Ta Ta", "tags": "0110111100111100010000100000110111010111101111010000110011100111100010102121122122212112121111111122221112222122121112211221221112222211211222111111111111111111111111111111", "positions_angstrom": [[9.99, 1.163, 5.488], [6.691, 1.706, 10.639], [4.96, 1.364, 12.468], [6.334, 0.602, 7.278], [10.058, 8.438, 9.5], [7.98, 5.113, 12.525], [8.874, 4.034, 11.717], [10.276, 9.963, 11.643], [8.33, 4.993, 7.98], [7.31, 4.896, 9.244], [1.266, 2.676, 8.775], [4.417, 9.041, 9.82], [7.86, 9.615, 10.794], [0.856, 2.572, 10.356], [10.016, 8.405, 7.868], [2.273, 7.023, 7.098], [2.165, 5.665, 6.2], [7.571, 6.546, 11.827], [5.89, 4.426, 8.564], [10.462, 2.546, 6.277], [2.137, 4.033, 8.269], [7.879, 7.685, 6.054], [4.094, 4.906, 12.129], [8.198, 4.75, 6.363], [9.816, 9.944, 7.367], [5.176, 10.099, 6.726], [4.969, 8.501, 6.948], [7.59, 0.715, 6.259], [8.152, 2.904, 16.268], [7.064, 6.189, 10.276], [8.616, 7.689, 7.492], [5.316, 3.866, 11.818], [1.217, 5.332, 12.354], [9.306, 8.852, 10.898], [2.608, 6.528, 8.623], [8.22, 3.946, 10.227], [9.007, 10.452, 6.042], [2.558, 4.368, 12.349], [4.005, 5.933, 10.866], [7.627, 0.532, 10.028], [4.188, 2.393, 10.115], [3.49, 7.952, 6.503], [4.14, 10.481, 12.228], [0.995, 5.904, 13.87], [9.128, 1.133, 9.975], [7.257, 6.58, 15.686], [8.546, 9.016, 5.291], [10.396, 4.56, 11.866], [6.987, 0.029, 8.643], [0.841, 7.789, 7.147], [8.214, 6.169, 5.52], [1.482, 3.083, 5.916], [3.046, 8.336, 10.303], [5.348, 2.352, 11.258], [6.249, 7.796, 6.21], [5.566, 3.624, 7.165], [2.748, 6.759, 10.217], [6.532, 7.155, 12.944], [2.237, 1.392, 8.66], [2.477, 4.132, 6.684], [10.492, 2.224, 7.86], [8.973, 2.478, 12.204], [5.052, 9.463, 11.279], [4.199, 10.463, 9.104], [0.044, 1.134, 17.675], [5.664, 2.043, 7.478], [4.088, 3.887, 6.537], [4.992, 8.235, 8.536], [3.308, 1.081, 9.798], [6.736, 4.058, 6.117], [1.481, 6.445, 11.182], [9.41, 3.754, 5.933], [3.585, 0.413, 22.695], [8.725, 0.544, 20.613], [2.173, 5.67, 23.18], [0.713, 1.588, 13.232], [7.812, 9.128, 21.067], [8.794, 2.171, 24.66], [8.795, 9.167, 24.661], [2.679, 7.373, 19.252], [1.058, 0.42, 22.895], [6.309, 3.921, 22.895], [0.736, 9.171, 24.707], [4.046, 4.374, 20.574], [10.089, 0.419, 24.287], [4.019, 4.944, 18.57], [10.432, 10.24, 20.17], [2.174, 9.17, 23.181], [2.453, 0.361, 18.868], [8.794, 5.671, 24.662], [9.008, 3.596, 17.505], [8.14, 3.804, 20.013], [7.427, 2.205, 21.054], [9.73, 2.438, 20.306], [0.035, 7.531, 20.156], [9.909, 6.041, 16.856], [4.138, 7.847, 20.485], [5.924, 9.536, 18.128], [8.837, 7.414, 22.703], [3.544, 9.168, 24.653], [8.837, 0.415, 22.704], [0.735, 2.171, 24.708], [1.1, 8.923, 19.312], [2.504, 9.214, 21.012], [3.52, 6.699, 17.485], [6.31, 0.422, 22.895], [3.584, 3.917, 22.697], [1.056, 3.92, 22.892], [4.837, 7.42, 24.282], [2.215, 5.146, 20.999], [7.425, 9.171, 23.188], [2.172, 2.171, 23.18], [4.989, 9.761, 20.039], [5.983, 2.17, 24.709], [4.858, 5.516, 16.278], [4.578, 10.165, 16.912], [6.521, 3.872, 18.807], [4.836, 0.419, 24.281], [10.089, 3.919, 24.286], [2.225, 1.83, 17.529], [2.055, 2.14, 21.122], [1.059, 7.419, 22.894], [6.31, 7.421, 22.897], [0.828, 3.643, 20.596], [4.837, 3.92, 24.281], [5.984, 5.67, 24.709], [0.983, 3.121, 16.288], [3.207, 9.569, 15.494], [4.964, 6.062, 20.866], [7.424, 2.171, 23.187], [3.542, 2.168, 24.651], [3.544, 5.671, 24.652], [0.737, 5.669, 24.707], [10.089, 7.419, 24.286], [1.766, 8.458, 14.416], [8.656, 7.37, 20.504], [3.586, 7.416, 22.696], [4.49, 2.403, 20.229], [7.841, 5.558, 21.003], [8.834, 3.918, 22.704], [7.424, 5.671, 23.189], [5.984, 9.172, 24.708], [3.566, 0.704, 20.545], [6.74, 3.672, 16.074], [4.582, 7.879, 15.365], [8.525, 7.486, 16.808], [4.076, 2.589, 17.158], [2.019, 0.768, 15.78], [9.107, 0.09, 17.31], [2.847, 0.463, 11.257], [10.086, 4.828, 19.397], [7.479, 9.12, 16.776], [2.223, 8.205, 16.819], [8.024, 7.128, 18.594], [5.666, 6.626, 14.623], [1.623, 3.452, 18.72], [9.765, 0.162, 15.358], [8.901, 7.495, 11.704], [4.503, 5.557, 13.558], [9.98, 8.872, 17.712], [9.219, 2.837, 15.028], [7.781, 1.387, 16.643], [5.098, 7.744, 18.439], [0.256, 1.646, 15.025], [1.81, 5.676, 16.796], [3.814, 9.941, 13.665], [0.937, 7.159, 15.343], [9.749, 7.886, 15.247], [5.305, 3.967, 17.362], [7.796, 0.111, 18.845], [0.291, 4.512, 17.555], [10.337, 1.382, 11.455]]}, "structure_after_r2SCAN": {"cell_angstrom": [10.5, 10.5, 30.0], "elements": "O O O Si O O Si O O Si Si Si O O Si Si O Si O Si O Si Si Si O O Si O Si O O O Si Si O O Si O O Si O O Si O O O O O O O O O O Si O Si Si O O Si O O O O O O O O Si O O O O Hf Hf O O O O O O O O Hf Hf O O Hf O O O Hf O O O O Hf Hf O O O O Hf O Hf O O O Hf O Hf Hf O O O O O Hf Hf Hf O O O Hf Hf O O Hf O Hf O O O Hf O Hf O O O O Hf O Hf O O Ta O O Nb O O O O O Nb O O O O O O O O Nb O O Nb O Ta O Ta Ta", "tags": "0110111100111100010000100000110111010111101111010000110011100111100010102121122122212112121111111122221112222122121112211221221112222211211222111111111111111111111111111111", "positions_angstrom": [[9.99, 1.163, 5.488], [6.709, 1.625, 10.704], [4.906, 1.365, 12.491], [6.334, 0.602, 7.278], [10.088, 8.408, 9.489], [8.017, 5.09, 12.484], [8.858, 3.976, 11.659], [10.313, 9.929, 11.619], [8.33, 4.993, 7.98], [7.31, 4.896, 9.244], [1.284, 2.665, 8.748], [4.444, 9.063, 9.799], [7.891, 9.555, 10.772], [0.893, 2.542, 10.322], [10.016, 8.405, 7.868], [2.273, 7.023, 7.098], [2.165, 5.665, 6.2], [7.638, 6.53, 11.78], [5.89, 4.426, 8.564], [10.462, 2.546, 6.277], [2.137, 4.033, 8.269], [7.879, 7.685, 6.054], [4.107, 4.848, 11.984], [8.198, 4.75, 6.363], [9.816, 9.944, 7.367], [5.176, 10.099, 6.726], [4.969, 8.501, 6.948], [7.59, 0.715, 6.259], [8.362, 2.725, 16.16], [7.119, 6.201, 10.241], [8.616, 7.689, 7.492], [5.368, 3.837, 11.776], [1.249, 5.203, 12.15], [9.347, 8.823, 10.887], [2.608, 6.528, 8.623], [8.142, 3.874, 10.202], [9.007, 10.452, 6.042], [2.586, 4.247, 12.105], [4.062, 5.886, 10.743], [7.636, 0.479, 10.036], [4.24, 2.357, 10.092], [3.49, 7.952, 6.503], [4.184, 10.44, 12.174], [1.051, 5.702, 13.687], [9.126, 1.094, 9.947], [7.28, 6.454, 15.402], [8.546, 9.016, 5.291], [10.386, 4.527, 11.639], [6.987, 0.029, 8.643], [0.841, 7.789, 7.147], [8.214, 6.169, 5.52], [1.482, 3.083, 5.916], [3.109, 8.331, 10.339], [5.369, 2.306, 11.266], [6.249, 7.796, 6.21], [5.566, 3.624, 7.165], [2.806, 6.766, 10.189], [6.523, 7.134, 12.81], [2.276, 1.412, 8.604], [2.477, 4.132, 6.684], [10.492, 2.224, 7.86], [9.008, 2.444, 12.182], [5.16, 9.528, 11.183], [4.169, 10.443, 9.028], [0.335, 1.156, 17.16], [5.664, 2.043, 7.478], [4.088, 3.887, 6.537], [4.992, 8.235, 8.536], [3.327, 1.072, 9.757], [6.736, 4.058, 6.117], [1.527, 6.434, 11.124], [9.41, 3.754, 5.933], [3.966, 0.324, 22.337], [9.014, 0.472, 20.26], [2.554, 5.581, 22.822], [0.822, 1.546, 13.1], [8.191, 9.022, 20.728], [9.174, 2.083, 24.301], [9.176, 9.078, 24.302], [3.043, 7.2, 19.064], [1.438, 0.332, 22.536], [6.69, 3.833, 22.537], [1.116, 9.082, 24.348], [4.441, 4.314, 20.244], [10.47, 0.331, 23.929], [4.243, 4.91, 18.273], [10.532, 10.21, 19.247], [2.554, 9.081, 22.822], [2.742, 0.347, 18.555], [9.175, 5.583, 24.304], [9.196, 3.446, 17.428], [8.466, 3.73, 19.634], [7.757, 2.122, 20.685], [10.077, 2.36, 19.994], [0.393, 7.526, 19.745], [9.958, 5.804, 16.416], [4.527, 7.76, 20.186], [6.193, 9.517, 17.812], [9.218, 7.326, 22.344], [3.924, 9.079, 24.295], [9.218, 0.327, 22.345], [1.116, 2.082, 24.349], [1.605, 8.831, 18.93], [2.798, 9.165, 20.646], [3.776, 6.681, 17.23], [6.69, 0.334, 22.536], [3.965, 3.828, 22.338], [1.437, 3.831, 22.534], [5.218, 7.331, 23.923], [2.595, 5.056, 20.677], [7.806, 9.082, 22.829], [2.552, 2.082, 22.821], [5.305, 9.701, 19.738], [6.364, 2.082, 24.35], [4.985, 5.352, 15.97], [4.842, 10.198, 16.647], [6.69, 3.875, 18.627], [5.217, 0.33, 23.922], [10.47, 3.831, 23.928], [2.454, 1.825, 17.248], [2.376, 2.055, 20.78], [1.439, 7.331, 22.535], [6.691, 7.333, 22.538], [1.15, 3.584, 20.295], [5.218, 3.831, 23.922], [6.364, 5.581, 24.35], [1.222, 3.166, 16.004], [3.358, 9.546, 15.422], [5.377, 5.993, 20.532], [7.804, 2.082, 22.828], [3.923, 2.08, 24.292], [3.925, 5.583, 24.293], [1.118, 5.58, 24.348], [10.47, 7.33, 23.928], [1.901, 8.287, 14.469], [9.031, 7.268, 20.126], [3.967, 7.327, 22.337], [4.805, 2.327, 19.86], [8.214, 5.46, 20.666], [9.215, 3.83, 22.345], [7.805, 5.582, 22.83], [6.364, 9.084, 24.35], [3.891, 0.649, 20.199], [6.992, 3.544, 15.911], [4.61, 7.776, 15.373], [8.625, 7.347, 16.433], [4.326, 2.503, 16.866], [2.293, 0.781, 15.494], [9.457, -0.106, 17.167], [2.889, 0.418, 11.206], [10.396, 4.813, 19.124], [7.657, 9.011, 16.468], [2.507, 8.404, 16.966], [8.308, 6.984, 18.265], [5.647, 6.564, 14.447], [1.887, 3.415, 18.416], [9.931, 0.009, 15.15], [8.972, 7.46, 11.695], [4.404, 5.571, 13.396], [10.177, 8.615, 17.136], [9.421, 2.75, 14.926], [8.032, 1.2, 16.496], [5.389, 7.699, 18.129], [0.412, 1.521, 14.914], [1.909, 5.797, 16.61], [3.92, 9.709, 13.526], [0.896, 6.942, 15.081], [9.727, 7.636, 14.773], [5.528, 3.873, 17.122], [8.003, -0.024, 18.576], [0.517, 4.471, 17.274], [10.371, 1.354, 11.398]]}, "run_times": ["melt and quench of 2 cells with the learned potential PET-MAD, 64 runs (172 atoms): 2,566 to 5,999 s each on 4 vCPUs (AMD EPYC, Intel Xeon).", "r²SCAN relaxation, 128 runs (172 atoms): 135 to 1,030 s each on 16 vCPUs (AMD EPYC, Intel Xeon).", "HSE06 single point, 4 runs (172 atoms): 442 to 1,088 s each on 16 vCPUs (AMD EPYC, Intel Xeon)."]}